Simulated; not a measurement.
{"step": "CCN* → C2* + N*", "face": "CoAl(110)", "about": "Part of a survey of atoms and small clusters of C, B, Si and P, some with N or O, which a precursor or co-reactant might leave in the thermal atomic layer deposition of CoAl on itself. The slab was cut from the crystal at rev-vdW-DF2's lattice (a = 2.839 Å), and is 6.2 Å thick, with its lowest 50% of atoms held and Al and Co outermost. It's the face that NiAl and RhAl have lowest in rev-vdW-DF2, and its surface energy is 5% above that of CoAl's own lowest, (210), at the middle of the film's range of chemical potentials. In rev-vdW-DF2's tests of this slab with Cl, CO and an adatom, a finer k-mesh than the energies' moved an energy of adsorption by up to 0.02 eV (0.8%), a wider cell (where the site was the same) by 0.006 eV (0.3%), and more held layers by 0.04 eV (1.9%), where the percentages are of those energies' mean size. The clean slab has no moment in rev-vdW-DF2, but r²SCAN+rVV10 has a magnetic state that is 41 meV an atom lower, which isn't used.", "method": "Plane-wave PAW DFT in our DFT code. rev-vdW-DF2 made the structures and vibrations, from starts that learned potentials proposed, and r²SCAN+rVV10, optB88-vdW and RPBE are single points on those structures. optB88-vdW is close kin to rev-vdW-DF2, so their agreement shows little, and RPBE has no dispersion, so it binds large fragments too weakly. A star marks what is adsorbed. Each fragment is alone in its cell on a clean face, where a film that grows is crowded and rough. Energies are electronic, with no zero-point energy unless they say so. The slab is Al32Co32, with its lowest 32 atoms held, in a cell of 0.91 nm² by 20 Å, with a dipole correction. Its k-mesh is 2×2 shifted for structures and 3×3 shifted for energies, which are extrapolated from a Gaussian smearing of 0.2 eV. Each energy had a search for lower electronic states. rev-vdW-DF2's also tested for a magnet, and the other methods have spin only where it found one. Wavenumbers are with the slab held still, so by the reduced mass the stretch of a bond to one of its atoms is too low, by up to about half where that atom is much the lighter. Reactants and products are each at their lowest found, and apart, from runs that aren't among those timed here. Atoms count as bonded within 1.22 times the sum of their covalent radii plus 0.1 Å, and hollows of different stacking aren't told apart.", "search": "The learned potential PET-MAD began 18 scans and 40 guesses with the bonds half made, and refined the lowest, which it also tried at 24 other places. Another learned potential climbed from 32 copies of the lowest tops. DFT tried 3 of the lowest paths, and a lower one may exist. Moves between sites and conformers are taken to be faster than the step. One calculator jumped between all these structures, which is the likely cause of any warning on its trajectory's energy.", "known_errors": ["Against 15 barriers of small molecules on Ru, Rh, Ir and NiAl, derived from measurements (three are those of functionals that match molecular beams, one of them RPBE), the mean absolute error was 0.41 eV (46% of the mean size) in rev-vdW-DF2, 0.50 (55%) in r²SCAN+rVV10, 0.35 (39%) in optB88-vdW and 0.16 (18%) in RPBE. On average rev-vdW-DF2 put the 7 from the gas 0.56 eV (77%) too low, the 5 splittings on the surface 0.29 eV (31%) too low and the 3 recombinations 0.28 eV (22%) too high. In rev-vdW-DF2, 29 differences between them of over 0.2 eV (0.87 on average) were 58% off, and 86% had the right sign. So rev-vdW-DF2 missed our pass mark (0.2 eV and 25%, with differences under 50% off and 85% right in sign). RPBE met it. Trends between faces are barely tested. No measured case had a halogen, a precursor or a large ligand, or was on Mo or a silicide.", "No measured case had B, Si, P, a bare cluster or a C–C scission, and the error in an energy of formation grows with each atom.", "A random 162 steps were searched again on PET-MAD alone, about three times as hard and from another seed. In rev-vdW-DF2 its top was over 0.1 eV lower (about 14% of a typical barrier) in 24, and that much higher in 11. Only 10 of the lower ones were converged saddles that lead to the products, and those were at most 0.5 eV lower.", "As a test of the program alone, VASP made r²SCAN+rVV10 single points on the same structures for 1099 steps of smaller fragments without spin. Its barriers differed from our DFT code's by a mean 0.004 eV (0.6% of their mean size), and by at most 0.03."], "outcome": "The top is a saddle that was converged on DFT's forces, with a negative curvature along its mode. DFT relaxations from its two sides gave the structures before and after it. Those could stop at 0.05 eV/Å, so either may be a shelf and no true minimum.", "top_above_the_reactants_eV": {"rev-vdW-DF2": 1.42, "r²SCAN+rVV10": 1.46, "optB88-vdW": 1.48, "RPBE": 1.89, "range": "0.47 eV, 30% of their mean size (0.06 eV without RPBE)"}, "reaction_energy_eV": {"rev-vdW-DF2": -0.36, "r²SCAN+rVV10": -0.52, "optB88-vdW": -0.35, "RPBE": 0.31, "range": "0.83 eV, 216% of their mean size (0.17 eV without RPBE)", "signs": "differ, but only by RPBE's"}, "rates": {"about": "By transition-state theory, at kT/h over the highest in free energy of the top and the two sides, with no tunnelling, diffusion or count of equivalent paths. Where two fragments meet, a constant is per site, and is to be multiplied by both coverages. The adsorbate's atoms vibrate harmonically on a rigid slab, with imaginary modes and those under 50 cm⁻¹ raised to that, which understates the entropy of what is loosely bound.", "°C": [200, 300, 400], "forward": {"rev-vdW-DF2_zero_point_change_to_the_top_eV": -0.07, "rev-vdW-DF2_prefactor_over_the_top_at_300_°C_per_s": "3.8e+11", "log10_rate_constant_per_s": {"rev-vdW-DF2": [-2.8, -0.3, 1.5], "r²SCAN+rVV10": [-3.3, -0.7, 1.2], "optB88-vdW": [-3.5, -0.9, 1.0], "RPBE": [-7.9, -4.5, -2.1], "range": [5.1, 4.2, 3.6], "range_without_RPBE": [0.7, 0.6, 0.5]}}, "backward": {"rev-vdW-DF2_zero_point_change_to_the_top_eV": -0.05, "rev-vdW-DF2_prefactor_over_the_top_at_300_°C_per_s": "7.8e+12", "log10_rate_constant_per_s": {"rev-vdW-DF2": [-5.6, -2.3, 0.0], "r²SCAN+rVV10": [-7.7, -4.0, -1.5], "optB88-vdW": [-6.2, -2.8, -0.4], "RPBE": [-3.5, -0.6, 1.4], "range": [4.2, 3.4, 2.9], "range_without_RPBE": [2.1, 1.7, 1.5]}}}, "in_rev-vdW-DF2": {"apart": {"CCN*": "C to 2 Al and 2 Co", "C2*": "C to 1 Al and 2 Co (×2)", "N*": "N to 3 Al and 2 Co"}, "along_the_path": {"before": {"eV_against_the_top_on_the_structures_mesh": -1.25, "parting_C2–N3_Å": 1.29, "bonded": "C to 1 Al and 2 Co; C to 1 Co; N to 1 Al and 2 Co"}, "top": {"eV_against_the_top_on_the_structures_mesh": 0.0, "parting_C2–N3_Å": 1.87, "bonded": "C to 1 Al and 2 Co; C to 2 Al and 1 Co; N to 2 Al and 2 Co"}, "after": {"eV_against_the_top_on_the_structures_mesh": -0.51, "parting_C2–N3_Å": 2.68, "bonded": "C to 1 Al and 2 Co; C to 2 Al and 1 Co; N to 1 Al and 2 Co"}}, "at_the_top": {"bonds_to_the_slab_Å": {"C1–Co(s)": [1.86, 2.02], "C1–Al(s)": [2.13], "C2–Co(s)": [2.01], "C2–Al(s)": [2.1, 2.38], "N3–Co(s)": [1.8, 1.88], "N3–Al(s)": [2.03, 2.5]}, "own_bonds_Å": {"C1–C2": 1.35, "C2–N3": 1.87}, "bader_charge_e": -2.55, "bader_charges_e": {"C1": -0.79, "C2": -0.64, "N3": -1.11}, "work_function_eV": {"clean": 5.0, "with_it": 5.22}, "d_band_centre_of_the_bonded_atoms_when_clean_eV": -0.72, "largest_move_of_a_slab_atom_Å": 0.27, "wavenumbers_cm-1": "411i 243 334 396 435 467 511 551 1315", "structure_Å": "C1 0.00 0.00 1.13; C2 -1.12 -0.71 1.39; N3 -0.95 -2.54 1.04; Al(s) -1.34 1.20 -0.01; Co(s) 1.12 0.91 -0.05; Co(s) -0.26 -1.40 -0.29; Al(s) -2.85 -1.11 0.26; Al(s) 0.56 -3.62 0.20; Co(s) -1.97 -3.45 -0.13"}}, "doubts": ["Some of these results are doubtful; see the notes after them."], "notes_on_the_results": {"doubts": ["C2* had the program's warning on its electronic state: unconfirmed nonmagnetic state."]}, "run_times": ["a search for a fragment's poses with the learned potential PET-MAD (67 atoms): 269 s on 16 vCPUs (AMD EPYC).", "a search for a step's saddles with the learned potential PET-MAD (67 atoms): 408 s on 16 vCPUs (AMD EPYC).", "rev-vdW-DF2 search for a saddle and its ends in our DFT code, with the learned potential PET-MAD choosing the steps (67 atoms): 358 s on 16 vCPUs (AMD EPYC).", "rev-vdW-DF2 relaxation of a slab in our DFT code (64 atoms): 17 s on 16 vCPUs (AMD EPYC).", "rev-vdW-DF2 single point on a slab in our DFT code, with a search for lower electronic states, 3 runs (64 to 67 atoms): 13 to 290 s each on 16 vCPUs (AMD EPYC).", "r²SCAN+rVV10 single point on a slab in our DFT code, with a search for lower electronic states, 2 runs (64 to 67 atoms): 79 s each on 16 vCPUs (AMD EPYC).", "optB88-vdW single point on a slab in our DFT code, with a search for lower electronic states, 2 runs (64 to 67 atoms): 28 to 39 s each on 16 vCPUs (AMD EPYC, Intel Xeon).", "RPBE single point on a slab in our DFT code, with a search for lower electronic states, 2 runs (64 to 67 atoms): 25 to 27 s each on 16 vCPUs (AMD EPYC, Intel Xeon).", "searches for saddles and their ends with a learned potential, and not DFT (67 atoms): 8 s on one shared H100.", "rev-vdW-DF2 force constants of an adsorbate by finite differences in our DFT code (67 atoms): 257 s on 16 vCPUs (Intel Xeon)."]}